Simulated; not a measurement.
{"reaction": "SnI2 → SnI + I", "what": "Loss of I from tin diiodide as a radical, in the gas", "about": "Each species is calculated as one uncharged molecule in vacuum, in its lowest form found, whatever its form in a real solid, liquid or vapour. Molecules are chosen to fill series, and some have never been made.", "series": ["Loss of I from MI2 as a radical, in the gas", "Loss of X from SnX2 as a radical, in the gas", "Loss of I from SnIₙ as a radical, in the gas"], "method": {"program": "The DFT code, in Gaussian basis sets, with all electrons and scalar relativity (X2C).", "structures": "Shapes, conformers and spins were searched with the learned potential OrbMol-v2. The lowest few of each spin were then relaxed in PBE0-D3(BJ), which also gave the harmonic vibrations. That used x2c-TZVPPall on C and H, and the energies' basis on other atoms.", "energies": "Single points on those structures, each with a search for lower electronic states, in x2c-TZVPPall (quadruple zeta from K on) with added diffuse functions, and with no counterpoise correction. Open shells are unrestricted, and so is a singlet where that lowers it. Each species has the spin that is lowest in ωB97M-V, which is the main method. ωB97M(2) is a double hybrid.", "CCSD(T)": "On restricted Hartree–Fock orbitals, in x2c-TZVPPall, plus MP2's change on going to x2c-QZVPPall with added diffuse functions. Hf to Hg instead have cc-pwCVTZ-PP and cc-pwCVQZ-PP, with core potentials. The valence is correlated, with any shells just under it, and the rest is frozen. It isn't extrapolated to a complete basis.", "thermal_terms": "An ideal gas at 1 bar, of rigid rotors with PBE0-D3(BJ)'s unscaled harmonic vibrations. The entropy of modes under about 100 cm⁻¹ is damped by Grimme's formula. Only one conformer counts, so entropies and free energies of floppy molecules are rough. All the methods share these terms, and the spin–orbit shift.", "charges_and_bond_orders": "Intrinsic charges and spin populations come from the DFT code's own form of intrinsic atomic orbitals, and bond orders are Wiberg–Mayer indices in similar orbitals.", "spin_orbit_coupling": "Its shift is that of self-consistent two-component PBE0, in a triple-zeta basis with spin–orbit core potentials on heavy atoms. A light degenerate radical has its first-order lowering instead, and a free F, Cl or Br atom has its hydride's shift plus that lowering (an atom's from the DFT code's built-in PBE atom)."}, "check_against_measurements": "On 36 measured main-group bond enthalpies (nearly all to H, halogens or alkyls, and none of them to Ga or In), ωB97M-V is off by a mean of 10 kJ/mol (3.1%), and passes the marks that were set beforehand. Its changes between like molecules are 18% off, and 40 of the 40 clear ones have the right sign. The other methods' mean errors are PBE0-D3(BJ) 4.7% on 39, r²SCAN-D4 5.4% on 39, ωB97M(2) 3.3%, CCSD(T) 3.3% on 38. Cases that the two ωB97M functionals were probably fitted to don't count for those.", "check_of_the_search": "Of 139 random reactions that were searched again, with 2.5 times the effort and other random starts, 0 of 263 species and 2 of 32 saddles came out over 4 kJ/mol lower. The largest fall in a barrier was 41 kJ/mol (13%). The reaction enthalpies moved by a mean of 0.1 kJ/mol (0.04%). That leaves out 1 whose repeat hadn't ended.", "doubts": ["SnI has a degenerate ground state, whose spin–orbit lowering (about 15 kJ/mol to first order) is treated only roughly, and may be missed in part or wholly. Every method shares that error."], "products_less_reactants": {"enthalpy_at_298_K_kJ_per_mol": {"ωB97M-V": 237.9, "PBE0-D3(BJ)": 256.8, "r²SCAN-D4": 255.4, "ωB97M(2)": 253.5, "CCSD(T)": 250.0}, "agreement": "The 5 values agree on its sign. They span 19 kJ/mol, or 8% of ωB97M-V's.", "its_parts_kJ_per_mol": {"ωB97M-V electronic energy": 285.7, "spin–orbit shift": -47.7, "PBE0-D3(BJ) zero-point energy": -1.5, "heating to 298 K": 1.3}, "PBE0-D3(BJ)_entropy_at_298_K_J_per_mol_K": 113, "ωB97M-V_Gibbs_energy_at_1_bar_kJ_per_mol": {"298 K": 204, "500 K": 181, "700 K": 157}, "D3(BJ)_dispersion's_part_of_PBE0's_value_kJ_per_mol": 7.9}, "the_broken_bond_in_PBE0-D3(BJ)": {"ligand": "I", "distances_Å": {"Sn–I": 2.729}, "bond_order": 1.11, "relaxed_force_constant_N_per_m": 133, "ligand's_intrinsic_charge_e": -0.23, "ligand's_Bader_charge_e": -0.46, "electronic_energy_to_part_the_unrelaxed_fragments_kJ_per_mol": 304, "their_relaxation_afterwards_kJ_per_mol": {"the rest": 0, "the ligand": 0}}, "ceilings_on_the_rate": {"method": "A rough ceiling, as no path was searched: the equilibrium constant, times the rate at which the two products would rejoin if every collision of hard spheres 5 Å across did so, and at most kT/h. A barrier to rejoining, a change of spin or the need to line up makes the real rate lower, perhaps by powers of ten. It's the forward rate alone, in the high-pressure limit, so a small molecule at a reactor's pressure can be far slower, and a surface far faster. The rates aren't checked against measurements, and an error of 10 kJ/mol changes one 8-fold at 300 °C. The methods share their entropies, whose error can be tenfold too, and isn't in the spread.", "200 °C": {"log10_of_the_rate_per_s": {"ωB97M-V": -10.7, "PBE0-D3(BJ)": -12.8, "r²SCAN-D4": -12.6, "ωB97M(2)": -12.4, "CCSD(T)": -12.0}, "spread_across_methods_in_powers_of_ten": 2.1, "in_ωB97M-V": {"set_by": "the products' parting", "ΔH_kJ_per_mol": 238, "log10_of_the_prefactor_of_exp(−ΔH/RT)_per_s": 15.6}}, "300 °C": {"log10_of_the_rate_per_s": {"ωB97M-V": -6.1, "PBE0-D3(BJ)": -7.8, "r²SCAN-D4": -7.7, "ωB97M(2)": -7.5, "CCSD(T)": -7.2}, "spread_across_methods_in_powers_of_ten": 1.7, "in_ωB97M-V": {"set_by": "the products' parting", "ΔH_kJ_per_mol": 238, "log10_of_the_prefactor_of_exp(−ΔH/RT)_per_s": 15.6}}, "400 °C": {"log10_of_the_rate_per_s": {"ωB97M-V": -2.9, "PBE0-D3(BJ)": -4.3, "r²SCAN-D4": -4.2, "ωB97M(2)": -4.1, "CCSD(T)": -3.8}, "spread_across_methods_in_powers_of_ten": 1.5, "in_ωB97M-V": {"set_by": "the products' parting", "ΔH_kJ_per_mol": 238, "log10_of_the_prefactor_of_exp(−ΔH/RT)_per_s": 15.6}}}, "species": [{"species": "SnI2", "name": "tin diiodide", "formula": "I2Sn", "spin": "singlet", "spins_tried": ["singlet", "triplet"], "starts_relaxed": {"by the learned potential": 14, "by DFT, until clearly higher": 6}, "in_PBE0-D3(BJ)": {"bonds_to_the_centre": [{"ligand": "I", "count": 2, "distances_Å": {"Sn–I": 2.729}, "bond_order": 1.11, "relaxed_force_constant_N_per_m": 133, "ligand's_intrinsic_charge_e": -0.23}], "angles_degrees": {"I–Sn–I": [100]}, "centre's_charge_e": {"intrinsic": 0.46, "Bader": 0.91}, "dipole_moment_D": 2.48, "highest_filled_level_eV": -7.24, "orbital_gap_eV": 3.93, "zero_point_energy_kJ_per_mol": 2.7, "entropy_at_298_K_J_per_mol_K": 341, "strongest_harmonic_infrared_bands_[cm⁻¹,km/mol]": [[192, 60]], "atoms_Å": "Sn 0.000 0.000 0.000; I 2.075 -1.748 0.292; I -0.242 0.886 2.570"}}, {"species": "SnI", "name": "tin monoiodide", "formula": "ISn", "spin": "doublet", "⟨S²⟩_in_ωB97M-V": 0.754, "spins_tried": ["doublet", "quartet"], "starts_relaxed": {"by the learned potential": 18, "by DFT, until clearly higher": 2}, "in_PBE0-D3(BJ)": {"bonds_to_the_centre": [{"ligand": "I", "count": 1, "distances_Å": {"Sn–I": 2.717}, "bond_order": 1.22, "relaxed_force_constant_N_per_m": 139, "ligand's_intrinsic_charge_e": -0.21}], "centre's_charge_e": {"intrinsic": 0.21, "Bader": 0.47}, "centre's_intrinsic_spin_population": 0.97, "dipole_moment_D": 2.17, "highest_filled_level_eV": -5.0, "orbital_gap_eV": 1.76, "zero_point_energy_kJ_per_mol": 1.2, "entropy_at_298_K_J_per_mol_K": 272, "strongest_harmonic_infrared_bands_[cm⁻¹,km/mol]": [[196, 22]], "atoms_Å": "Sn 0.000 0.000 0.000; I -0.257 -2.690 0.280"}}, {"species": "I", "name": "iodine atom", "formula": "I", "smiles": "[I]", "spin": "doublet", "⟨S²⟩_in_ωB97M-V": 0.753}], "run_times": ["search over shapes, conformers and spins, with the learned potential OrbMol-v2, 2 runs (2 to 3 atoms): 12 to 16 s each on 4 vCPUs (AMD EPYC).", "PBE0-D3(BJ) relaxations and vibrations, in the DFT code, 3 runs (1 to 3 atoms): 6 to 520 s each on 4 vCPUs (AMD EPYC).", "single points in four functionals, with PBE0's charges and bond orders, in the DFT code, 3 runs (1 to 3 atoms): 7 to 113 s each on 4 vCPUs (AMD EPYC).", "PBE0 single points without and with spin–orbit coupling, in the DFT code, 3 runs (1 to 3 atoms): 4 to 17 s each on 4 vCPUs (AMD EPYC).", "CCSD(T) in a triple-zeta basis, and MP2 in a quadruple-zeta one, in the DFT code, 2 runs (2 to 3 atoms): 20 to 27 s each on 8 vCPUs (AMD EPYC).", "CCSD(T) in a triple-zeta basis, and MP2 in a quadruple-zeta one, in the DFT code (1 atoms): 5 s on 4 vCPUs (AMD EPYC).", "PBE0-D3(BJ) single points of the two unrelaxed fragments, in the DFT code (2 atoms): 15 s on 4 vCPUs (AMD EPYC)."]}